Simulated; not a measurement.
{"molecule": "WO2", "what": "How tungsten dioxide ionises, takes up an electron and breaks into ions, in the gas", "formula": "O2W", "about": "Each species is calculated as one molecule in vacuum, in its lowest form found. Molecules are chosen to fill series, and some have never been made.", "series": ["The ions of MO2, in the gas", "The ions of WX2 (X doubly bound), in the gas", "The ions of WOₙ, in the gas", "The ions of WO₂₋ₙSₙ, in the gas", "The ions of WO2Hₙ, in the gas", "The ions of WO2Meₙ, in the gas", "The ions of WO2Fₙ, in the gas", "The ions of WO2Clₙ, in the gas", "The ions of WO2Brₙ, in the gas", "The ions of WO2Iₙ, in the gas", "The ions of WO2(NH2)ₙ, in the gas", "The ions of WO2(NMe2)ₙ, in the gas", "The ions of WO2(OH)ₙ, in the gas", "The ions of WO2(OMe)ₙ, in the gas", "Ions by the loss of O from MO2, in the gas", "Ions by the loss of X from WX2 (X doubly bound), in the gas", "Ions by the loss of O from WOₙ, in the gas", "Ions by the loss of O from WO2Hₙ, in the gas", "Ions by the loss of O from WO2Meₙ, in the gas", "Ions by the loss of O from WO2Fₙ, in the gas", "Ions by the loss of O from WO2Clₙ, in the gas", "Ions by the loss of O from WO2Brₙ, in the gas", "Ions by the loss of O from WO2Iₙ, in the gas", "Ions by the loss of O from WO2(NH2)ₙ, in the gas", "Ions by the loss of O from WO2(NMe2)ₙ, in the gas", "Ions by the loss of O from WO2(OH)ₙ, in the gas", "Ions by the loss of O from WO2(OMe)ₙ, in the gas"], "method": {"program": "PySCF 2.15.1, with density fitting. Our own code converges most of its orbitals, by direct minimisation, moves the atoms, and does some of its sums in a faster order.", "structures": "Relaxed in ωB97X-D3(BJ) and def2-TZVP (def2-SVP on C and H past 12 atoms), with core potentials beyond Kr, and with diffuse s and p functions for an anion. Differences of its forces gave the harmonic vibrations. Hirshfeld's charges and spins rest on spherical, spin-restricted Hartree–Fock atoms in their ground configurations, with fractional fillings.", "search": "A neutral's shapes, conformers and spins were searched with the learned potential OrbMol-v2, and then with DFT. Each ion was relaxed in its likely spins, first in def2-SVP, from the neutral's structure, from forms that the potential proposed and, with up to 8 atoms, from stretched and bent ones. It's the lowest form that any start reached, even if its bonds changed. Other isomers weren't searched for, and may lie lower.", "energies": "Differences of single points on those structures, with all electrons and scalar relativity (X2C), in x2c-TZVPPall with diffuse s, p and d functions (on H, x2c-TZVPall with a diffuse s). Each electronic state is the lowest found in ωB97X-D3(BJ), and the other methods start from it. Open shells are unrestricted, and so is a singlet where that was found to lower it. The main method is ωB97M-V, whose VV10 term is added after convergence, and B2GP-PLYP is a double hybrid. Each species has the spin that is lowest in ωB97M-V, unless all three other functionals put another lower. PBE0, and r²SCAN more so, tend to spread a hole or an extra electron too widely, which makes such ions too stable. An anion counts only if it holds its electron, in ωB97M-V and at its own structure, since the energy of one that doesn't depends on the basis.", "CCSD(T)": "On BHandHLYP's determinant of the same state, in x2c-QZVPPall with diffuse s to f functions (on H, x2c-TZVPPall with diffuse s and p). The empty orbitals are cut to the natural ones with fillings over about 10⁻⁴, and MP2 adds the rest. The valence is correlated, with the outer core of groups 1 to 12 and the filled d shell of groups 13 and 14. It isn't extrapolated to a complete basis.", "shared_terms": "Every method's value includes the same spin–orbit shift, from two-component X2C with Boettger's screening, in a split-valence basis, with 30% exact and 70% non-collinear Slater exchange, whose spin part is scaled where a transition metal's spin would otherwise change. In tests that scaling itself lowered a state by up to 0.14 eV (2% of an ionisation energy), and which states had it isn't recorded. The shift can also miss much of a degenerate level's lowering, which matters most in small radicals of heavy metals. Adiabatic values and thresholds are for 0 K, with the same unscaled zero-point energies. Vertical ones have none. An affinity is positive where the anion lies below the neutral.", "neutrals_whose_search_was_refined_in_PBE0-D3(BJ)_in_dft": ["WO2", "WO"]}, "checks_against_measurements": ["On 24 measured vertical ionisation energies of transition metals' compounds (d⁰ and d¹⁰ halides and oxides, metallocenes and two carbonyls), ωB97M-V is off by a mean of 0.22 eV (2.3%), which passes the limit of 5% that was set beforehand, as do its trends. It had no case like this one, so this counts as unchecked.", "On 23 measured adiabatic ionisation energies of transition metals' compounds (small oxides, carbonyls, Cp compounds and three monofluorides), ωB97M-V is off by a mean of 0.22 eV (2.9%), which passes the limit of 5% that was set beforehand, as do its trends. It had no case like this one, so this counts as unchecked.", "On 36 measured adiabatic electron affinities of transition metals' compounds (mostly oxides and carbonyls, with only two halides), ωB97M-V is off by a mean of 0.20 eV (9.8%), which passes the limit of 12% that was set beforehand, as do its trends. Its mean signed error is -5.6%, and its largest is 0.82 eV. Its differences between related molecules are 32% off, and 71 of the 72 that are clearly not zero have the right sign. The other methods' mean errors are PBE0-D3(BJ) 9.5% on 36, r²SCAN-D4 10.7% on 36, B2GP-PLYP-D3(BJ) 18.5% on 36, CCSD(T) 4.9% on 30.", "On 14 measured vertical detachment energies (two thirds of them of metal halides' closed-shell anions), ωB97M-V is off by a mean of 0.13 eV (2.7%), but that is too few to judge. It gave no value for 1 more. Its mean signed error is -2.0%, and its largest is 0.22 eV. Its differences between related molecules are 17% off, and 5 of the 5 that are clearly not zero have the right sign. The other methods' mean errors are PBE0-D3(BJ) 11.1% on 14, r²SCAN-D4 15.0% on 14, B2GP-PLYP-D3(BJ) 5.4% on 14, CCSD(T) 1.2% on 14.", "On 16 measured thresholds of dissociative ionisation (of halomethanes, three hydrides and three carbonyls), ωB97M-V is off by a mean of 0.25 eV (2.1%), which passes the limit of 3% that was set beforehand, as do its trends. It had no case like this one, so this counts as unchecked.", "Vertical affinities and the other thresholds have no check of their own."], "check_of_the_search": "120 of these molecules, of up to 25 atoms, were drawn at random and calculated again from other starts, with twice the search. Of 63 main-group ones, 59 kept their ionisation energies and adiabatic affinity within 0.05 eV (about 0.5% of an ionisation energy), and in 1 a value changed by over 0.2 eV or only one search found the ion. Of 57 with a transition metal, 54 kept their ionisation energies and adiabatic affinity within 0.05 eV (about 0.5% of an ionisation energy), and in none a value changed by over 0.2 eV or only one search found the ion.", "check_in_a_second_code": "Psi4 1.11 repeated ωB97M-V's single points for 56 small molecules drawn at random, from its own first guess and with no search for the electronic state. Of 99 adiabatic ionisation energies and affinities, 88 agree within 0.02 eV (about 0.2% of an ionisation energy, or 1% of an affinity), and 9 differ by over 0.1 eV. In 8 of those Psi4's total energies are the higher, as they would be if it stopped in a higher state. The median difference is 0.3 meV. ", "doubts": ["Some of these results are doubtful; see the notes after them."], "ionisation": {"vertical_ionisation_energy": {"eV": {"ωB97M-V": 8.89, "PBE0-D3(BJ)": 8.78, "r²SCAN-D4": 8.73, "B2GP-PLYP-D3(BJ)": 8.66, "CCSD(T)": 8.68}, "agreement": "They agree on its sign, and span 0.23 eV (3% of ωB97M-V's).", "of_which_eV": {"spin–orbit": 0.02}}, "adiabatic_ionisation_energy": {"eV": {"ωB97M-V": 8.83, "PBE0-D3(BJ)": 8.71, "r²SCAN-D4": 8.69, "B2GP-PLYP-D3(BJ)": 8.59, "CCSD(T)": 8.68}, "agreement": "They agree on its sign, and span 0.24 eV (3% of ωB97M-V's).", "of_which_eV": {"zero-point": 0.01, "spin–orbit": 0.01}}, "the_ion's_relaxation_from_the_neutral's_structure_in_ωB97M-V_eV": -0.07, "the_orbital_that_is_emptied_in_ωB97M-V": {"percent_on": {"W 6s": 48, "W 5d": 41, "O 2p": 5, "beyond the free atoms' filled and partly filled shells": 6}, "rms_radius_Å": 1.5, "note": "One of the two states is a broken-symmetry singlet, which can make this orbital too local.", "without_that_electron_it_is_a": "doublet"}}, "attachment": {"vertical_electron_affinity": {"eV": {"ωB97M-V": 2.0, "PBE0-D3(BJ)": 1.93, "r²SCAN-D4": 1.89, "B2GP-PLYP-D3(BJ)": 1.84, "CCSD(T)": 1.87}, "agreement": "They agree on its sign, and span 0.16 eV (8% of ωB97M-V's).", "of_which_eV": {"spin–orbit": 0.21}}, "adiabatic_electron_affinity": {"eV": {"ωB97M-V": 2.18, "PBE0-D3(BJ)": 2.09, "r²SCAN-D4": 2.1, "B2GP-PLYP-D3(BJ)": 1.96, "CCSD(T)": 2.07}, "agreement": "They agree on its sign, and span 0.22 eV (10% of ωB97M-V's).", "of_which_eV": {"zero-point": 0.02, "spin–orbit": 0.21}}, "anion's_vertical_detachment_energy": {"eV": {"ωB97M-V": 2.4, "PBE0-D3(BJ)": 2.31, "r²SCAN-D4": 2.26, "B2GP-PLYP-D3(BJ)": 2.13, "CCSD(T)": 2.26}, "agreement": "They agree on its sign, and span 0.27 eV (11% of ωB97M-V's).", "of_which_eV": {"spin–orbit": 0.2}}, "the_ion's_relaxation_from_the_neutral's_structure_in_ωB97M-V_eV": -0.16, "the_extra_electron's_orbital_in_the_relaxed_anion_in_ωB97M-V": {"percent_on": {"W 5d": 62, "W 6s": 15, "O 2p": 12, "beyond the free atoms' filled and partly filled shells": 10}, "rms_radius_Å": 1.5, "note": "One of the two states is a broken-symmetry singlet, which can make this orbital too local.", "without_that_electron_it_is_a": "singlet"}}, "breaking": {"a_threshold_is": "The least energy that an electron has to bring, for two parts at rest in their lowest forms. An ion can appear later than that, since no barrier or rate of breaking is calculated, and attachment happens only at the molecule's resonances, which aren't calculated either. A negative threshold means that the step gives out energy. To break a bond into neutrals or an ion pair, an electron usually has to excite the molecule first, which can take several eV more than the energy given. Only the breaks that are listed were calculated, and another, such as one within a ligand or the loss of H2 or HX, may need less.", "breaks": [{"parts": [{"species": "WO", "name": "tungsten monoxide", "spins": {"WO": "triplet", "WO⁺": "quartet", "WO⁻": "quartet"}, "in_ωB97M-V_eV": {"adiabatic ionisation energy": 8.07, "adiabatic electron affinity": 0.99}}, {"species": "O", "name": "oxygen atom", "spins": {"O": "triplet", "O⁺": "quartet", "O⁻": "doublet"}, "in_ωB97M-V_eV": {"adiabatic ionisation energy": 13.79, "adiabatic electron affinity": 1.47}}], "thresholds": [{"bond dissociation energy at 0 K": "WO2 → WO + O", "eV": {"ωB97M-V": 6.56, "PBE0-D3(BJ)": 6.75, "r²SCAN-D4": 7.32, "B2GP-PLYP-D3(BJ)": 6.89, "CCSD(T)": 6.71}, "agreement": "They agree on its sign, and span 0.76 eV (12% of ωB97M-V's).", "of_which_eV": {"zero-point": -0.08, "spin–orbit": 0.02}}, {"dissociative ionisation": "e⁻ + WO2 → WO⁺ + O + 2 e⁻", "eV": {"ωB97M-V": 14.63, "PBE0-D3(BJ)": 14.49, "r²SCAN-D4": 14.91, "B2GP-PLYP-D3(BJ)": 14.77, "CCSD(T)": 14.68}, "agreement": "They agree on its sign, and span 0.42 eV (3% of ωB97M-V's).", "of_which_eV": {"zero-point": -0.08, "spin–orbit": 0.06}, "dissociation_energy_of_WO2⁺_into_these_in_ωB97M-V_eV": 5.81}, {"dissociative ionisation": "e⁻ + WO2 → WO + O⁺ + 2 e⁻", "eV": {"ωB97M-V": 20.35, "PBE0-D3(BJ)": 20.58, "r²SCAN-D4": 21.01, "B2GP-PLYP-D3(BJ)": 20.54, "CCSD(T)": 20.22}, "agreement": "They agree on its sign, and span 0.79 eV (4% of ωB97M-V's).", "of_which_eV": {"zero-point": -0.08, "spin–orbit": 0.02}, "dissociation_energy_of_WO2⁺_into_these_in_ωB97M-V_eV": 11.52}, {"dissociative attachment": "e⁻ + WO2 → WO⁻ + O", "eV": {"ωB97M-V": 5.57, "PBE0-D3(BJ)": 5.7, "r²SCAN-D4": 6.16, "B2GP-PLYP-D3(BJ)": 6.05, "CCSD(T)": 5.78}, "agreement": "They agree on its sign, and span 0.59 eV (11% of ωB97M-V's).", "of_which_eV": {"zero-point": -0.09, "spin–orbit": -0.09}, "dissociation_energy_of_WO2⁻_into_these_in_ωB97M-V_eV": 7.75}, {"dissociative attachment": "e⁻ + WO2 → WO + O⁻", "eV": {"ωB97M-V": 5.09, "PBE0-D3(BJ)": 5.38, "r²SCAN-D4": 5.84, "B2GP-PLYP-D3(BJ)": 5.51, "CCSD(T)": 5.32}, "agreement": "They agree on its sign, and span 0.75 eV (15% of ωB97M-V's).", "of_which_eV": {"zero-point": -0.08, "spin–orbit": 0.02}, "dissociation_energy_of_WO2⁻_into_these_in_ωB97M-V_eV": 7.27}, {"ion pair": "e⁻ + WO2 → WO⁺ + O⁻ + e⁻", "eV": {"ωB97M-V": 13.16, "PBE0-D3(BJ)": 13.12, "r²SCAN-D4": 13.42, "B2GP-PLYP-D3(BJ)": 13.39, "CCSD(T)": 13.28}, "agreement": "They agree on its sign, and span 0.30 eV (2% of ωB97M-V's).", "of_which_eV": {"zero-point": -0.08, "spin–orbit": 0.05}}]}], "notes": ["In ωB97M-V the lowest dissociative ionisation here is e⁻ + WO2 → WO⁺ + O + 2 e⁻, at 14.63 eV. It's the lowest in the other methods too.", "In ωB97M-V the lowest dissociative attachment here is e⁻ + WO2 → WO + O⁻, at 5.09 eV. It's the lowest in the other methods too."]}, "structures": [{"species": "WO2", "spin": "singlet", "⟨S²⟩_in_ωB97M-V": 0.44, "spins_relaxed": ["singlet", "triplet"], "electronic_energies_of_other_low_spins_over_this_one_eV": {"triplet": {"ωB97M-V": 0.24, "PBE0-D3(BJ)": 0.14, "r²SCAN-D4": 0.14, "B2GP-PLYP-D3(BJ)": 0.22}}, "in_ωB97X-D3(BJ)": {"parts": [{"part": "W", "count": 1, "Hirshfeld_charge_e": 0.62, "Hirshfeld_spin": 0.0}, {"part": "O", "count": 2, "distances_Å": {"W–O": 1.682}, "Hirshfeld_charge_e": -0.31, "Hirshfeld_spin": 0.0}], "angles_degrees": {"O–W–O": [107]}, "zero_point_energy_eV": 0.154, "harmonic_wavenumbers_cm⁻¹": "342 1042 1095", "atoms_Å": "W 0.000 0.000 0.000; O 1.505 0.749 0.060; O -1.004 1.001 -0.904"}}, {"species": "WO2⁺", "spin": "doublet", "⟨S²⟩_in_ωB97M-V": 0.76, "starts_relaxed": {"by the learned potential": 18, "by DFT": 7}, "in_ωB97X-D3(BJ)": {"parts": [{"part": "W", "count": 1, "Hirshfeld_charge_e": 1.32, "Hirshfeld_spin": 1.03}, {"part": "O", "count": 2, "distances_Å": {"W–O": 1.659}, "Hirshfeld_charge_e": -0.16, "Hirshfeld_spin": -0.02}], "angles_degrees": {"O–W–O": [103]}, "zero_point_energy_eV": 0.163, "harmonic_wavenumbers_cm⁻¹": "403 1082 1147", "atoms_Å": "W 0.000 0.000 0.000; O 1.464 0.779 0.000; O -0.942 0.949 -0.981"}}, {"species": "WO2⁻", "spin": "doublet", "⟨S²⟩_in_ωB97M-V": 0.83, "spins_relaxed": ["doublet", "quartet"], "electronic_energies_of_other_low_spins_over_this_one_eV": {"quartet": {"ωB97M-V": 0.17, "PBE0-D3(BJ)": 0.07, "r²SCAN-D4": 0.18, "B2GP-PLYP-D3(BJ)": 0.17}}, "starts_relaxed": {"by the learned potential": 36, "by DFT": 14}, "in_ωB97X-D3(BJ)": {"parts": [{"part": "W", "count": 1, "Hirshfeld_charge_e": -0.05, "Hirshfeld_spin": 0.94}, {"part": "O", "count": 2, "distances_Å": {"W–O": 1.728}, "Hirshfeld_charge_e": -0.47, "Hirshfeld_spin": 0.03}], "angles_degrees": {"O–W–O": [117]}, "zero_point_energy_eV": 0.136, "harmonic_wavenumbers_cm⁻¹": "266 929 1001", "atoms_Å": "W 0.000 0.000 0.000; O -1.356 -0.937 -0.520; O 0.651 -0.344 1.563"}}], "notes_on_the_results": {"doubts": ["CCSD(T) is unsure, since its triples move it by 0.71 eV for e⁻ + WO2 → WO⁺ + O + 2 e⁻ (and over 0.6 eV for 1 more threshold).", "In ωB97M-V, WO2 is a mixture of spins (⟨S²⟩ is 0.44, against 0.00 for a pure singlet), and no energy is corrected for that.", "In the reference determinant of CCSD(T), WO2⁻ is a mixture of spins (⟨S²⟩ is 1.09, against 0.75 for a pure doublet), which makes CCSD(T) and B2GP-PLYP-D3(BJ) less sure.", "The methods disagree on the spin of WO: the singlet is lower in r²SCAN-D4, by up to 0.03 eV. The relaxed WO is taken as the triplet in every method.", "In ωB97M-V, WO2 at the anion's structure is a mixture of spins (⟨S²⟩ is 0.69, against 0.00 for a pure singlet), and no energy is corrected for that."]}, "run_times": ["ωB97X-D3(BJ) relaxations of a neutral species, with its vibrations, and its single points in four functionals and with spin–orbit coupling, and its ions at that structure, its Hartree–Fock orbitals and its dipole in small fields, in PySCF, 3 runs (1 to 3 atoms): 36 to 472 s each on 4 vCPUs (AMD EPYC).", "CCSD(T) in a quadruple-zeta basis, in PySCF, 3 runs (3 atoms): 171 to 585 s each on 8 vCPUs (AMD EPYC).", "search over the ions' shapes, conformers and spins, with the learned potential OrbMol-v2 (3 atoms): 17 s on 4 vCPUs (AMD EPYC).", "ωB97X-D3(BJ) relaxations of a cation, with its vibrations, and its single points in four functionals and with spin–orbit coupling, in PySCF, 3 runs (1 to 3 atoms): 7 to 160 s each on 4 vCPUs (AMD EPYC).", "ωB97X-D3(BJ) relaxations of an anion, with its vibrations, and its single points in four functionals and with spin–orbit coupling, in PySCF, 3 runs (1 to 3 atoms): 10 to 783 s each on 4 vCPUs (AMD EPYC, Intel Xeon).", "CCSD(T) in a quadruple-zeta basis, in PySCF, 6 runs (1 to 2 atoms): 5 to 152 s each on 4 vCPUs (AMD EPYC).", "a repeat of two charges' ωB97M-V single points, for the orbital between them, in PySCF, 3 runs (3 atoms): 31 to 79 s each on 4 vCPUs (AMD EPYC)."]}